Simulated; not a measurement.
{"formula": "SrAuCrTe3", "space_group": "P2_1/m", "property": "lattice thermal conductivity", "of": {"temperature_K": 600}, "method": {"name": "the phonons' Boltzmann equation with three-phonon, four-phonon and isotope scattering but none by electrons or spins, and wave-like tunnelling between branches, on forces from r²SCAN+rVV10", "program": "The DFT code, phono3py 4.13 and FourPhonon 1.3, with our own scripts for the force constants", "known_error": "In our tests near 300 K, some in PBEsol, crystals that were too anharmonic for this method or had imaginary modes came out at 0.3 to 4 times the measured value."}, "notes": ["The crystal is taken as perfectly ordered, and any mixing of its elements on one kind of site, as in a solid solution, would usually lower the conductivity, and greatly if their masses differ widely.", "An element's sites are numbered in the order in which the structure lists them.", "The supercells' electrons are smeared by 0.2 eV, which weakens any anomaly that comes from the Fermi surface.", "Wavevectors q are in the reciprocal axes of the conventional cell.", "The values leave out spin–orbit coupling.", "The remaining notes are on the crystal's structure and ground state.", "r²SCAN+rVV10 can give a metal moments that are too large, or that the real one lacks, and can choose the wrong order."], "caution": "Some of these results are doubtful; see the notes after them.", "values": {"conductivity_W_per_m_K": null}, "structure": {"cell": {"a": 8.181, "b": 4.237, "c": 9.631, "beta": 101.91}, "sites": [["Sr", "2e", 0.1875, 0.25, 0.2715], ["Au", "2e", 0.0734, 0.25, 0.5857], ["Cr", "2e", 0.662, 0.25, 0.1511], ["Te", "2e", 0.1204, 0.25, 0.8788], ["Te", "2e", 0.5629, 0.25, 0.8607], ["Te", "2e", 0.7082, 0.25, 0.4509]], "relaxed_in": "r²SCAN+rVV10", "starting_structure": "a calculated one from the Open Quantum Materials Database"}, "ground_state": {"method": "r²SCAN+rVV10", "program": "dft", "energy_above_hull_meV_per_atom": 85, "magnetic_order": "antiferromagnetic"}, "notes_on_the_results": {"notes": ["The conductivity isn't settled, since in displacements as large as thermal motion's at 600 K the cubic forces are 33.3% of the harmonic ones, and we trust force constants of the lattice at rest only up to 30%. The fitted force constants give no imaginary phonon.", "Its phonons' widths are on average 47.1% of their frequencies, counting none as over 100%, where we trust this perturbation theory only up to 8%. Without four-phonon scattering, whose calculated rates are unsure once they are so high, the mean width would be 27.4%. The solution itself came to 0.21 W/(m K), as a mean over directions. That and the figures below may be far off, and count as no values. In our tests, crystals that were too anharmonic mostly came out at 0.4 to 0.9 times their measured conductivities, but CuI at 4 times. The force constants were fitted to the forces in 58 randomly displaced supercells, without the long-range forces of Born charges, which need a gap.", "By direction, the solution came to 0.18 W/(m K) along a, 0.26 along b and 0.20 along c, and its principal values are 0.17, 0.21 and 0.26. The lowest lies 18° from a.", "The forces are those of the antiferromagnetic state that was calculated, at 0 K. Heat that the spins carry is left out, and so is their scattering of phonons. That scattering would lower the lattice's part, above all where the spins are disordered. In r²SCAN+rVV10 the crystal has no gap, or one of under 0.1 eV. Heat that electrons carry, which is most of a good metal's, is left out, and so is their scattering of phonons. In our test, InAs, InSb and black phosphorus, whose calculated gaps are under 0.1 eV, came within 13% of their measured conductivities. Cu, TiC and θ-TaN came within 15% of the lattice's part in published calculations that have that scattering, but W was 4 times as high. Al was about 2 to 3.5 times as high as published even without it. TiN, HfN, TaC and NbC, which were checked for their high values, were 4 to 9 times as high as published lattice parts.", "The heat capacity is 1.51 MJ/(m³ K). In displacements as large as classical thermal motion's, the cubic forces are 33% of the harmonic ones. The strongest bonds set that figure, which says little of a loosely held atom. Over all the modes, most of which carry little heat, the phonons' widths are on average 47.1% of their frequencies, and would be 27.4% without four-phonon scattering. Four-phonon collisions make 41% of the scattering of those that carry the heat.", "Half of the heat is carried by phonons below 36 cm⁻¹, and nine tenths below 114, in a spectrum that reaches 216 and whose widest gap runs from 140 to 184. Half is carried by free paths of over 0.50 nm, in modes that hold 0.78% of the heat capacity. Half is carried by phonons that are faster than 1.4 km/s, and half by those that live longer than 0.45 ps. These medians follow whichever modes still carry the heat, so more scattering can raise them.", "By frequency, in steps of 20 cm⁻¹ from zero, the shares of the heat are 47, 5, 13, 12, 9, 5, 3, 0, 0 and 4%, with 2% above 200. By branch, counted from the lowest at each wavevector, the first 6 carry 35, 11, 3, 1, 6 and 5%, and the other 30 together 39%.", "These are the 8 modes with the largest shares of the heat on this mesh of 735 wavevectors, each with its number of equivalent wavevectors, its frequency, speed and lifetime, and their joint share: branch 1 at q = (0, 0, 1/7), ×2, 8 cm⁻¹, 1.7 km/s, 30 ps, 10.3%; branch 1 at q = (1/7, 0, 0), ×2, 10 cm⁻¹, 1.7 km/s, 15 ps, 5.8%; branch 1 at q = (0, 1/15, 1/7), ×4, 12 cm⁻¹, 1.7 km/s, 6.5 ps, 4.1%; branch 1 at q = (1/7, 0, −1/7), ×2, 6 cm⁻¹, 1.1 km/s, 19 ps, 3.0%; branch 2 at q = (0, 0, 1/7), ×2, 9 cm⁻¹, 1.6 km/s, 8.7 ps, 2.8%; branch 2 at q = (0, 1/15, 0), ×2, 11 cm⁻¹, 2.0 km/s, 5.5 ps, 2.7%; branch 1 at q = (1/7, 1/15, −1/7), ×4, 11 cm⁻¹, 1.6 km/s, 4.1 ps, 2.2%; branch 2 at q = (1/7, 0, 0), ×2, 12 cm⁻¹, 1.8 km/s, 4.6 ps, 2.0%. The modes nearest Γ also stand for the longer waves that the mesh misses, so their shares, and those of the lowest frequencies, depend on the mesh. The four-phonon rates are sampled at random, so the lifetime and share of a mode that is scattered mostly that way can be far off.", "It would be 23% higher without four-phonon scattering, the same with one isotope of each element, and the same by relaxation times. Tunnelling between modes gives 77% of it, or 0.16 W/(m K), which is left out of the shares of the heat above. Our own correction for the longest sound waves, which phono3py's mesh samples poorly, gives 3% of the conductivity. In grains of 100 nm, whose walls scatter every phonon, it is 0.21 W/(m K), or 100% as much. That includes 0.16 W/(m K) of tunnelling, which was calculated again with the walls' scattering added to the modes' widths. Of the heat in those grains, tunnelling aside, half is carried below 46 cm⁻¹ and nine tenths below 119, and the lowest three branches carry 45%. With tunnelling, the conductivity within such a grain is 0.17 W/(m K) along a, 0.26 along b and 0.19 along c. Tunnelling isn't calculated again for the mean values without four-phonon scattering and with one isotope of each element, but is held at 0.16 W/(m K).", "By the fitted force constants, the lowest optical mode at Γ is 28 cm⁻¹, moving the atoms mostly along b, with 63% of its kinetic energy on Au and 30% on Te (19% on Te1 and 10% on Te2); and the lowest mode of the waves that double the cell, at q = (0, 1/2, 0), is 5 cm⁻¹, with 88% of its kinetic energy on Au. Under 40 cm⁻¹ the fit can be off by tens of cm⁻¹, and can hide a weak instability. A mode can be low because its atoms are heavy, so these shares needn't show which atom is held most loosely.", "At 600 K its phonons are strongly damped. Heat then also shifts their frequencies, which is left out, and can change the value by a third or more.", "Its harmonic spectrum, by frozen waves, leaves it unsettled whether any mode is imaginary. The lowest came out at 5i cm⁻¹ at q = (0, 1/2, 0).", "The remaining notes are on the crystal's structure and ground state.", "The ground state's bands, in r²SCAN+rVV10, touch or overlap only slightly, and that functional can close a real gap."]}, "run_times": {"this_property": ["Drawing of randomly displaced supercells: 2 s on 4 vCPUs (Intel Xeon).", "r²SCAN+rVV10 single point, 62 runs (spin-polarised): from 74 s (72 atoms, 12 k-points) to 15 min (120 atoms, 18 k-points) on 16 vCPUs, summing to 4.2 h.", "phono3py and FourPhonon, phonon Boltzmann transport with three-phonon scattering and randomly sampled four-phonon processes, after a fit of force constants to given forces (12 atoms, 735 three-phonon q-points): 4.3 min on 16 vCPUs (Intel Xeon).", "Together these used 68 vCPU-hours."]}}